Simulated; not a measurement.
{"title": "A matched pair for the selective deposition of Mo: MoO₂(acac)₂, with AcOH as the inhibitor, on W(110) and on Si₃N₄", "precursor": "MoO₂(acac)₂ [bis(acetylacetonato)dioxomolybdenum]", "inhibitor": "AcOH [acetic acid]", "co-reactant": "H₂ [hydrogen]", "series": ["Selective deposition: each precursor, after AcOH [acetic acid], on two surfaces. The first is bare W(110), and the second is amorphous Si₃N₄ with 4.3 NH₂ and 4.3 NH per nm²", "Selective deposition: MoO₂(acac)₂ [bis(acetylacetonato)dioxomolybdenum], after each inhibitor, on two surfaces. The first is bare W(110), and the second is amorphous Si₃N₄ with 4.3 NH₂ and 4.3 NH per nm²"], "method": "Plane-wave PAW DFT, on periodic slabs. Learned potentials quenched any glass and proposed the poses and paths, and r²SCAN+rVV10 refined the lowest, so it gives the structures, bond lengths and charges. The other functionals' energies are single points on those structures, with hybrids only where the slab has a gap. A lower pose or path may exist, and only a few sorts of first reaction were searched. On a layer those were up to three sorts at what is left of the surface, and one attack on the inhibitor.", "known_errors": "Such calculations failed our test of whether they predict a measured selectivity. A kinetic rule, which we fixed beforehand, turned their energies into a call of growth on one surface, on the other, or with no selectivity. It was right for 22 of 50 published cases (44%), where always saying “no selectivity” is right for 25. Of the 25 selective cases it got 6 and had 3 backwards, and it called 9 of the other 25 selective. Where all the functionals agreed it was right for 19 of 38. On 24 further cases it got 11, as does that same guess. This tests the slabs, the energies and that rule together, and says nothing of any one energy's accuracy. The simpler comparisons of rates that are given here weren't tested themselves, and neither they nor the methods' agreement should be read as a forecast of whether or where a film grows. Each surface is one small, ideal patch, which is taken to stay as it is. A rate is that of the most reactive site that was found, however scarce, so a face with few such sites can seem as reactive as one with many. Steps, grain boundaries, dirt, later reactions, the precursor's decomposition in the gas and the growth of nuclei are left out, so a ratio of first steps' rates isn't a film's selectivity. This method's transition states missed our check against measurements: r²SCAN+rVV10 put 18 of 19, mostly of small molecules on silicon and metals, lower against the gas than experiments do, and was off by 0.38 eV on average (76% of their mean size, or 3.7 decades in a rate at 250 °C), and rev-vdW-DF2 by 0.30 eV (59%). A second check judged r²SCAN+rVV10's mean errors by pass marks that we fixed beforehand. Its measurements are mostly of small molecules, and its desorptions mostly of weakly bound ones, near 200 K. The 55 free-energy barriers to desorption from metals were 22% off, mostly too high, which passes, but is no better than guessing one value for all (rev-vdW-DF2 was 30% off, mostly too low, and misses). Without Au and Ag r²SCAN+rVV10's error is 32%, which would miss. The 31 on bare oxides and graphite were 18% off, which passes (rev-vdW-DF2 was 29% off, and misses). The 20 prefactors of desorption were 1.5 decades off, mostly too high, which only just passes, but is no better than guessing one value for all. The 16 free-energy barriers to a first reaction on metals were 26% off, mostly too low, which misses (rev-vdW-DF2 was 26% off, mostly too low, and misses). The 14 free-energy barriers to a layer's decomposition on metals were 51% off, mostly too high, which misses, and is no better than guessing one value for all (rev-vdW-DF2 was 50% off, and misses). The worst was four times too high, in a perfect layer that left its fragments no free site, and 3 more layers gave no value. The 10 chances that a precursor reacts at a collision were 4.2 decades off, too high in 8, which misses, and is no better than guessing one value for all (rev-vdW-DF2 was 4.0 decades off, too high in 8, and misses). About half of those references are our estimates from the dose that saturates a face, whereas the calculation is for its best site. The 12 chances that H₂ or CH₄ reacts at a collision with a metal were 1.6 decades off, too high in 12, which passes (rev-vdW-DF2 was 1.0 decades off, too high in 10, and passes). The 43 full layers' densities were 27% off, which misses. On metals the outcome was right for 42 of 43 molecules that react on heating, and 18 of 27 that leave whole, which misses. Another 5 of its slowest cases hadn't ended. No rate was checked for a precursor of Mo, Ru or Hf, on a native oxide, or for any precursor on a layer. The Si₃N₄ slab isn't in its lowest form. The values here count from the slab as it was prepared, unless they say otherwise.", "definitions": "Energies are electronic ones, in eV, with no zero-point term. A binding energy, a top and a reaction energy count from the surface and the molecule apart, and are negative where they lie lower. A reaction's top is its highest saddle, or what stands in for one, and its products may lie higher still. Its barrier is that top above the whole molecule's bound state, as it's given. No barrier was searched between that state and the gas or a path's start, so the desorption barrier is taken as the binding's size. A reaction's values are those of the site where its path was followed, and its product may lie lower at another. A table of the fastest reaction's rates takes each method's own fastest at each temperature. But on a layer each reaction's way in from the gas was followed too, and gives the top where it's the harder step. A layer's loss counts from the intact layer, with any co-reactant apart. It's that of one of the better-held molecules, so a weaker one may go sooner, and the last ones later. A method that has no value for it is given r²SCAN+rVV10's in the fates. Those and the uptakes are a freshly dosed layer's, before any co-reactant. A star marks what is bound to the surface, and ·H a molecule or ligand that has taken up a hydrogen.", "rates": {"about": "Rates are by transition-state theory, from each named method's energies on r²SCAN+rVV10's structures, with a value for each temperature. The spread is the range of the methods' logarithms. rev-vdW-DF2 and optB88-vdW are close kin, so their agreement shows little. Gases are ideal, with their translation, rigid rotation, symmetry number and spin. Calculated vibrations are r²SCAN+rVV10's harmonic ones, of the whole molecule and of the surface's light atoms that it engages. A small imaginary one counts as real, and any under 50 cm⁻¹ is raised to that. Estimated vibrations come from a rule of ours, which turns a gas's rigid motions into soft vibrations and is fitted to calculated ones, so their prefactors are only typical ones. On 919 calculated states, most of them outside that fit, it misses the free energy's thermal part by 12% on average (about 13-fold in a rate at 280 °C), and by far more with bulky ligands, so it's shifted to match a like calculated state where there is one. For a bulky precursor that is bonded or reacting on an insulator's layer, that shift instead comes from fits of ours to how tightly its structure is held, made on about 4,000 calculated states. With each face left out in turn, they miss those states' thermal part by 5% on average (about threefold in a rate at 250 °C). They're less sure in the most crowded states, and at a top that is no saddle. On a conductor's layer the same fits are used, and are less sure, since they were made on insulators. They're corrected there by half of their mean miss on the clean face, for that precursor or else for others. Every site is taken to cover 0.2 nm², to match the calculated one, to ignore its neighbours and to trap each molecule that strikes it while it's empty. Desorption follows from that by detailed balance. “At once” marks a constant over kT/h, about 10¹³ s⁻¹, where this theory fails and no spread is given. A reaction's rate is how fast an unreacted site is converted for good, if that were its only reaction. A product can fall back until its by-product leaves, or until a further step uses it up, which is assumed to take a second. Only the time that a site spends unreacted is counted, so a rate can exceed that step's. A layer's group that leaves as a molecule counts as lost only once it's in the gas. An H atom that splits off an arriving molecule on a metal is assumed not to return. The rate includes the wait for a molecule, so it can't exceed the collisions, and methods that all reach that limit may still differ on the barrier. Tunnelling, other conformers and a weakly bound molecule's free gliding are left out, so the spread isn't the whole error. These are single steps on an ideal face, and not rates of growth.", "celsius": [150, 250, 350], "pressures_Pa": {"precursor": 10, "inhibitor": 100, "co-reactant": 100}}, "surfaces": {"W(110)": {"is": "bare W(110)", "work_function_eV": {"r²SCAN+rVV10": 4.99}}, "Si₃N₄": {"is": "amorphous Si₃N₄ with 4.3 NH₂ and 4.3 NH per nm²", "note": "This is one patch of 1.2 nm² of one glass, whose sites differ from each other and from other patches'. Its top has tetrahedra that share an edge, which may be unusually reactive.", "slab's_band_edges_from_the_vacuum_eV": {"r²SCAN+rVV10": {"highest_filled": -4.53, "lowest_empty": -0.76}, "HSE06-D3(BJ)": {"highest_filled": -5.15, "lowest_empty": -0.75}}}}, "precursor_on_the_clean_surfaces": {"W(110)": {"cell": "1.48 nm², 84 atoms before the gas, 3×3 k-points and 540 eV", "doubts": ["Some of these results are doubtful; see the notes after them."], "whole_molecule": {"held_by": "7 bonds between its O and the face's W, 3 bonds between its Mo and the face's W and 4 bonds between its C and the face's W", "shortest_distances_Å": {"its O to the face's W": 2.01, "its Mo to the face's W": 2.82, "its C to the face's W": 2.33}, "its_most_stretched_bond": "Mo–O, by 24%", "bader_charge_of_the_bound_molecule_e": -2.5, "binding_energy_eV": {"r²SCAN+rVV10": -6.31, "rev-vdW-DF2": -5.32, "optB88-vdW": -5.24, "spread": "1.07 eV (17%)"}, "vibrations": "calculated", "desorption": {"log10_prefactor_per_second_at_250_C": 21.8, "log10_rate_constant_per_second": {"r²SCAN+rVV10": [-53.7, -39.2, -29.4], "rev-vdW-DF2": [-41.9, -29.7, -21.5], "optB88-vdW": [-41.0, -28.9, -20.8], "spread": [12.7, 10.3, 8.6]}}}, "fastest_reaction_by_r²SCAN+rVV10_at_250_C": {"equation": "MoO₂(acac)₂ → C₁₀H₁₃MoO₆* + H*, by C–H scission", "sort": "scission of one of its C–H bonds", "lengths_at_its_top_Å": {"C–H, parting": 1.45}, "bader_charge_of_the_gas's_atoms_at_its_end_e": -3.41, "reaction_energy_eV": {"r²SCAN+rVV10": -7.36, "rev-vdW-DF2": -6.38, "optB88-vdW": -6.18, "spread": "1.18 eV (16%)"}, "vibrations": "calculated"}, "other_reactions": [{"equation": "MoO₂(acac)₂ → MoO(acac)₂* + O*", "doubts": ["Some of these results are doubtful; see the notes after them."], "r²SCAN+rVV10": {"reaction_energy_eV": -7.15}, "notes_on_the_results": {"doubts": ["One of its bonds parts where no saddle was located, so its saddle is that of another stage.", "Its saddle is very loose, or another motion's.", "Its reaction energy is that of a lower form of the product, to which no way was calculated."]}}, {"equation": "MoO₂(acac)₂ → MoO₂(acac)* + acac*", "doubts": ["Some of these results are doubtful; see the notes after them."], "r²SCAN+rVV10": {"reaction_energy_eV": -6.48}, "notes_on_the_results": {"doubts": ["At 250 °C its product mostly falls back.", "One of its bonds parts where no saddle was located, so its saddle is that of another stage.", "Its reaction energy is that of a lower form of the product, to which no way was calculated."]}}], "notes_on_the_results": {"doubts": ["The bound molecule has a bond far longer than in the gas (Mo–O, by 24%), so it's only loosely called whole."]}}, "Si₃N₄": {"cell": "2.33 nm², 210 atoms before the gas, 1×1 k-points and 540 eV", "doubts": ["Some of these results are doubtful; see the notes after them."], "whole_molecule": {"held_by": "1 hydrogen bond between its O and the face's H", "shortest_distances_Å": {"its O to the face's H": 2.16}, "bader_charge_of_the_bound_molecule_e": -0.04, "binding_energy_eV": {"r²SCAN+rVV10": -1.21, "rev-vdW-DF2": -1.01, "optB88-vdW": -1.36, "HSE06-D3(BJ)": -1.36, "spread": "0.35 eV (29%)"}, "vibrations": "calculated", "desorption": {"log10_prefactor_per_second_at_250_C": 19.5, "log10_rate_constant_per_second": {"r²SCAN+rVV10": [6.3, 8.9, 10.6], "rev-vdW-DF2": [8.6, 10.7, 12.1], "optB88-vdW": [4.5, 7.4, 9.3], "HSE06-D3(BJ)": [4.5, 7.4, 9.3], "spread": [4.1, 3.3]}}}, "fastest_reaction_by_r²SCAN+rVV10_at_250_C": {"equation": "N–H* + MoO₂(acac)₂ → N–MoO₂(acac)* + Hacac", "doubts": ["Some of these results are doubtful; see the notes after them."], "sort": "exchange of its acac with the face's N–H", "lengths_at_its_top_Å": {"N–H, parting": 1.5, "H–O, forming": 1.1, "Mo–N, forming": 2.06}, "reaction_energy_with_the_by_product_in_the_gas_eV": {"r²SCAN+rVV10": -0.03, "rev-vdW-DF2": -0.05, "optB88-vdW": -0.16, "HSE06-D3(BJ)": -0.38, "ωB97M-V": -0.02, "spread": "0.36 eV"}, "the_same_with_the_product_settled_to_a_lower_form_which_the_rates_do_not_use_eV": {"r²SCAN+rVV10": -0.21, "rev-vdW-DF2": -0.21, "optB88-vdW": -0.33, "HSE06-D3(BJ)": -0.59, "ωB97M-V": -0.25, "spread": "0.38 eV (181%)"}, "desorption_barrier_of_the_by_product_eV": {"r²SCAN+rVV10": 0.81, "rev-vdW-DF2": 0.62, "optB88-vdW": 0.84, "HSE06-D3(BJ)": 0.69, "ωB97M-V": 0.86, "spread": "0.24 eV (30%)"}, "vibrations": "calculated", "log10_prefactor_per_second_at_250_C": 12.6, "notes_on_the_results": {"doubts": ["Another proposed path, which might be lower, came to nothing in DFT."]}}, "other_reactions": [{"equation": "N–H* + MoO₂(acac)₂ → N–MoO(OH)(acac)₂*", "doubts": ["Some of these results are doubtful; see the notes after them."], "r²SCAN+rVV10": {"reaction_energy_eV": -0.7}, "notes_on_the_results": {"doubts": ["At 250 °C its product mostly falls back.", "Its reaction energy is that of a lower form of the product, to which no way was calculated."]}}], "notes_on_the_results": {"doubts": ["D3's coefficients for Mo switch near these structures, by a step of about 0.13 eV for each such atom, so HSE06-D3(BJ)'s values are less sure."]}}}, "inhibitor_on_the_clean_surfaces": {"W(110)": {"doubts": ["Some of these results are doubtful; see the notes after them."], "whole_molecule": {"held_by": "1 bond between its C and the face's W and 3 bonds between its O and the face's W", "shortest_distances_Å": {"its C to the face's W": 2.2, "its O to the face's W": 2.11}, "its_most_stretched_bond": "C–O, by 21%", "bader_charge_of_the_bound_molecule_e": -1.06, "binding_energy_eV": {"r²SCAN+rVV10": -2.12, "rev-vdW-DF2": -1.82, "optB88-vdW": -1.83, "spread": "0.30 eV (14%)"}, "vibrations": "calculated", "desorption": {"log10_prefactor_per_second_at_250_C": 18.9, "log10_rate_constant_per_second": {"r²SCAN+rVV10": [-5.9, -1.2, 2.0], "rev-vdW-DF2": [-2.4, 1.7, 4.5], "optB88-vdW": [-2.5, 1.6, 4.4], "spread": [3.5, 2.9, 2.5]}}}, "fastest_reaction_by_r²SCAN+rVV10_at_250_C": {"equation": "AcOH → OAc* + H*, by O–H scission", "sort": "scission of its O–H bond", "lengths_at_its_top_Å": {"O–H, parting": 1.28}, "bader_charge_of_the_gas's_atoms_at_its_end_e": -1.18, "vibrations": "calculated and estimated", "log10_prefactor_per_second_at_250_C": 15.1}, "other_reactions": [{"equation": "AcOH → C₂H₃O₂* + H*, by C–H scission", "doubts": ["Some of these results are doubtful; see the notes after them."], "notes_on_the_results": {"doubts": ["Its reaction energy is that of a lower form of the product, to which no way was calculated."]}}], "notes_on_the_results": {"doubts": ["The bound molecule has a bond far longer than in the gas (C–O, by 21%), so it's only loosely called whole."]}}, "Si₃N₄": {"cell": "1.16 nm², 105 atoms before the gas, 1×1 k-points and 540 eV", "whole_molecule": {"held_by": "1 hydrogen bond between its H and the face's N and 2 hydrogen bonds between its O and the face's H", "shortest_distances_Å": {"its H to the face's N": 1.56, "its O to the face's H": 1.89}, "its_most_stretched_bond": "O–H, by 8%", "bader_charge_of_the_bound_molecule_e": -0.1, "binding_energy_eV": {"r²SCAN+rVV10": -1.02, "rev-vdW-DF2": -0.93, "optB88-vdW": -1.04, "HSE06-D3(BJ)": -1.05, "ωB97M-V": -0.95, "spread": "0.12 eV (12%)"}, "vibrations": "calculated", "desorption": {"log10_prefactor_per_second_at_250_C": 18.2, "log10_rate_constant_per_second": {"r²SCAN+rVV10": [6.9, 9.0, 10.5], "rev-vdW-DF2": [7.9, 9.9, 11.2], "optB88-vdW": [6.6, 8.9, 10.3], "HSE06-D3(BJ)": [6.5, 8.8, 10.3], "ωB97M-V": [7.8, 11.1]}}}, "fastest_reaction_by_r²SCAN+rVV10_at_250_C": {"equation": "NH₂* + AcOH → OAc* + NH₃", "doubts": ["Some of these results are doubtful; see the notes after them."], "sort": "condensation of its O–H with the face's N–H group", "lengths_at_its_top_Å": {"O–H, parting": 1.55, "H–N, forming": 1.07, "Si–O, forming": 2.17}, "reaction_energy_with_the_by_product_in_the_gas_eV": {"r²SCAN+rVV10": -0.68, "rev-vdW-DF2": -0.58, "optB88-vdW": -0.68, "HSE06-D3(BJ)": -0.63, "ωB97M-V": -0.69, "spread": "0.11 eV (16%)"}, "desorption_barrier_of_the_by_product_eV": {"r²SCAN+rVV10": 0.33, "rev-vdW-DF2": 0.28, "optB88-vdW": 0.34, "HSE06-D3(BJ)": 0.29, "ωB97M-V": 0.34, "spread": "0.06 eV (18%)"}, "vibrations": "calculated and estimated", "log10_prefactor_per_second_at_250_C": 13.3, "notes_on_the_results": {"doubts": ["Its top has no imaginary vibration among the atoms that were moved, so it's very flat, or needs more of the face to move."]}}, "other_reactions": [{"equation": "AcOH → OAc* + H*, by O–H scission, opening one of the face's Si–N bonds", "notes_on_the_results": {"doubts": ["At 250 °C its product mostly falls back."]}}]}}, "inhibitor_layers": {"W(110)": {"molecules_in_the_cell": 11, "molecules_per_nm2": 7.4, "height_Å": 4.7, "bonds_to_the_face": {"O–W": {"for_each_molecule": 1.9, "mean_Å": 2.08}}, "share_of_the_face_hidden_from_above": 0.98, "widest_opening_from_above_Å": 0.5, "widest_opening_with_one_missing_Å": 0.9, "energy_of_adding_the_first_eV": {"r²SCAN+rVV10": -2.27, "rev-vdW-DF2": -2.1, "optB88-vdW": -2.2, "spread": "0.17 eV (7%)"}, "loss_by_heat": {"equation": "C₂H₃O₂* → C₂H₃O* + O*", "doubts": ["An acid's layer on a metal may also decompose by C–H scission, which wasn't searched, and so may go far sooner than this.", "Some of these results are doubtful; see the notes after them."], "reaction_energy_eV": {"r²SCAN+rVV10": 2.0, "rev-vdW-DF2": 1.94, "optB88-vdW": 1.96, "spread": "0.06 eV (3%)"}, "vibrations": "calculated and estimated", "log10_rate_of_crossing_its_top_per_molecule_per_second": {"r²SCAN+rVV10": [-12.4, -7.5, -4.1], "rev-vdW-DF2": [-11.5, -6.8, -3.5], "optB88-vdW": [-12.0, -7.2, -3.9], "spread": [0.9, 0.7, 0.6]}, "notes_on_the_results": {"doubts": ["By r²SCAN+rVV10 at 250 °C its product mostly falls back, so its rate of crossing is an upper limit on its decomposing by this path.", "In C₂H₃O₂* → C₂H₃O* + O* nothing was followed to the gas. Its products lie where the path ended, which may be far above their lowest places. So the molecule may decompose nearly as fast as it crosses that top.", "The layer is crowded, in that its weakest molecule gains 1.5 eV less than a lone one in r²SCAN+rVV10. Any one molecule's loss can relieve that, so a fast loss may only thin the layer."]}}, "loss_by_H₂": {"equation": "C₂H₃O₂* + H₂ → AcOH + H*", "doubts": ["Some of these results are doubtful; see the notes after them."], "reaction_energy_with_the_by_product_in_the_gas_eV": {"r²SCAN+rVV10": 1.76, "rev-vdW-DF2": 1.6, "optB88-vdW": 1.8, "spread": "0.20 eV (11%)"}, "vibrations": "calculated", "log10_rate_per_molecule_per_second": {"r²SCAN+rVV10": [-16.1, -12.2, -9.5], "rev-vdW-DF2": [-16.7, -12.7, -10.0], "optB88-vdW": [-17.1, -13.0, -10.2], "spread": [1.0, 0.8, 0.7]}, "notes_on_the_results": {"doubts": ["The layer is crowded, in that its weakest molecule gains 1.5 eV less than a lone one in r²SCAN+rVV10. Any one molecule's loss can relieve that, so a fast loss may only thin the layer."]}}}, "Si₃N₄": {"form": "a layer of C₂H₃O₂ from AcOH, held by O–Si bonds, in place of some of the face's NH₂ (AcOH + NH₂* → C₂H₃O₂* + NH₃)", "molecules_in_the_cell": 5, "molecules_per_nm2": 4.3, "height_Å": 2.9, "bonds_to_the_face": {"O–Si": {"for_each_molecule": 1.0, "mean_Å": 1.67}}, "hydrogen_bonds": {"the face's N–H to its O": {"for_each_molecule": 0.6, "mean_Å": 2.16}}, "share_of_the_face_hidden_from_above": 0.73, "widest_opening_from_above_Å": 3.4, "widest_opening_with_one_missing_Å": 3.4, "face's_protons_left_in_the_cell": {"N–H": 5}, "energy_of_adding_the_first_eV": {"r²SCAN+rVV10": -0.74, "rev-vdW-DF2": -0.68, "optB88-vdW": -0.79, "HSE06-D3(BJ)": -0.7, "ωB97M-V": -0.77, "spread": "0.11 eV (15%)"}, "loss_by_heat": {"equation": "C₂H₃O₂* + H* → AcOH", "doubts": ["Some of these results are doubtful; see the notes after them."], "note": "In r²SCAN+rVV10 its top is crossed far faster than this, and the rate is set by the escape of what leaves.", "reaction_energy_with_the_by_product_adsorbed_eV": {"r²SCAN+rVV10": 1.95, "rev-vdW-DF2": 1.85, "optB88-vdW": 1.94, "HSE06-D3(BJ)": 1.97, "ωB97M-V": 2.05, "spread": "0.20 eV (10%)"}, "reaction_energy_with_the_by_product_in_the_gas_eV": {"r²SCAN+rVV10": 4.13, "rev-vdW-DF2": 3.84, "optB88-vdW": 4.05, "HSE06-D3(BJ)": 4.16, "ωB97M-V": 4.24, "spread": "0.40 eV (10%)"}, "vibrations": "calculated", "log10_rate_per_molecule_per_second": {"r²SCAN+rVV10": [-30.1, -20.9, -14.6], "rev-vdW-DF2": [-26.7, -18.1, -12.3], "optB88-vdW": [-29.2, -20.1, -14.0], "HSE06-D3(BJ)": [-30.4, -21.1, -14.9], "ωB97M-V": [-31.4, -21.9, -15.5], "spread": [4.7, 3.8, 3.2]}, "notes_on_the_results": {"doubts": ["One of its bonds parts where no saddle was located, so its saddle is that of another stage.", "Its saddle is very loose, or another motion's.", "The layer is crowded, in that its weakest molecule gains 0.3 eV less than a lone one in r²SCAN+rVV10. Any one molecule's loss can relieve that, so a fast loss may only thin the layer."]}}, "loss_by_H₂": {"equation": "C₂H₃O₂* + H₂ → AcOH + H*", "doubts": ["Some of these results are doubtful; see the notes after them."], "reaction_energy_with_the_by_product_in_the_gas_eV": {"r²SCAN+rVV10": 1.1, "rev-vdW-DF2": 0.97, "optB88-vdW": 1.14, "HSE06-D3(BJ)": 0.94}, "vibrations": "calculated", "log10_rate_per_molecule_per_second": {"r²SCAN+rVV10": [-20.7, -16.2, -13.2], "rev-vdW-DF2": [-20.1, -15.8, -12.8], "optB88-vdW": [-21.0, -16.5, -13.4], "HSE06-D3(BJ)": [-20.8, -16.4, -13.3], "ωB97M-V": [-23.3, -18.3, -15.0], "spread": [3.2, 2.5, 2.2]}, "notes_on_the_results": {"doubts": ["The layer is crowded, in that its weakest molecule gains 0.3 eV less than a lone one in r²SCAN+rVV10. Any one molecule's loss can relieve that, so a fast loss may only thin the layer."]}}}}, "precursor_on_a_full_layer": {"W(110)": {"cell": "1.48 nm², with 161 atoms in the slab and its layer, 2×2 k-points and a cutoff of 540 eV", "not_searched": ["The clean face's reaction MoO₂(acac)₂ → MoO₂(acac)* + acac* wasn't searched here."], "whole_molecule": {"held_by": "no bond or hydrogen bond, going by distances", "shortest_distances_Å": {"its O to an inhibitor's H": 2.16}, "height_of_its_Mo_above_the_undisturbed_layer's_highest_heavy_atom_Å": 3.2, "bader_charge_of_the_bound_molecule_e": -0.23, "binding_energy_eV": {"r²SCAN+rVV10": -0.82, "rev-vdW-DF2": -0.7, "optB88-vdW": -1.01, "spread": "0.31 eV (38%)"}, "vibrations": "estimated", "desorption": {"log10_prefactor_per_second_at_250_C": 18.6, "log10_rate_constant_per_second": {"r²SCAN+rVV10": [10.1, 11.8, 12.9], "rev-vdW-DF2": [11.5, 12.9, "at once"], "optB88-vdW": [7.8, 9.9, 11.3], "spread": [3.7, 3.0, null]}}}}, "Si₃N₄": {"cell": "1.16 nm², with 125 atoms in the slab and its layer, 1×1 k-points and a cutoff of 540 eV", "doubts": ["Some of these results are doubtful; see the notes after them."], "not_searched": ["The clean face's reaction N–H* + MoO₂(acac)₂ → N–MoO(OH)(acac)₂* wasn't searched here."], "whole_molecule": {"held_by": "no bond or hydrogen bond, going by distances", "shortest_distances_Å": {"its H to an inhibitor's O": 2.22}, "height_of_its_Mo_above_the_undisturbed_layer's_highest_heavy_atom_Å": 0.7, "bader_charge_of_the_bound_molecule_e": -0.01, "binding_energy_eV": {"r²SCAN+rVV10": -1.04, "rev-vdW-DF2": -0.87, "optB88-vdW": -1.26, "HSE06-D3(BJ)": -1.1, "ωB97M-V": -1.11, "spread": "0.39 eV (38%)"}, "vibrations": "estimated", "desorption": {"log10_prefactor_per_second_at_250_C": 18.6, "log10_rate_constant_per_second": {"r²SCAN+rVV10": [7.5, 9.7, 11.1], "rev-vdW-DF2": [9.5, 11.3, 12.4], "optB88-vdW": [4.9, 7.5, 9.3], "HSE06-D3(BJ)": [6.7, 9.0, 10.5], "ωB97M-V": [6.7, 9.0, 10.5], "spread": [3.8, 3.1]}}}, "fastest_reaction_by_r²SCAN+rVV10_at_250_C": {"equation": "N–H* + MoO₂(acac)₂ → N–MoO₂(acac)* + Hacac", "doubts": ["Some of these results are doubtful; see the notes after them."], "sort": "exchange of its acac with the face's N–H", "lengths_at_its_top_Å": {"N–H, parting": 1.33, "H–O, forming": 1.2, "Mo–N, forming": 2.12}, "reaction_energy_with_the_by_product_in_the_gas_eV": {"r²SCAN+rVV10": 0.0, "rev-vdW-DF2": 0.1, "optB88-vdW": -0.1, "HSE06-D3(BJ)": -0.21, "ωB97M-V": -0.03, "spread": "0.31 eV"}, "desorption_barrier_of_the_by_product_eV": "The products lie under 0.1 eV higher apart than where the path ended, which may be a strained state.", "vibrations": "calculated and estimated", "log10_prefactor_per_second_at_250_C": 10.4, "notes_on_the_results": {"doubts": ["Its saddle wasn't followed down to the reactants and the products."]}}, "notes_on_the_results": {"doubts": ["D3's coefficients for Mo switch near these structures, by a step of about 0.14 eV for each such atom, so HSE06-D3(BJ)'s values are less sure."]}}}, "precursor_on_a_layer_with_one_molecule_missing": {"W(110)": {"cell": "1.48 nm², with 154 atoms in the slab and its layer, 2×2 k-points and a cutoff of 540 eV", "not_searched": ["The clean face's reaction MoO₂(acac)₂ → MoO₂(acac)* + acac* wasn't searched here."], "whole_molecule": {"held_by": "no bond or hydrogen bond, going by distances", "shortest_distances_Å": {"its O to an inhibitor's H": 2.04}, "height_of_its_Mo_above_the_undisturbed_layer's_highest_heavy_atom_Å": 2.7, "bader_charge_of_the_bound_molecule_e": -0.37, "binding_energy_eV": {"r²SCAN+rVV10": -0.79, "rev-vdW-DF2": -0.63, "optB88-vdW": -0.94, "spread": "0.31 eV (39%)"}, "vibrations": "estimated", "desorption": {"log10_prefactor_per_second_at_250_C": 18.6, "log10_rate_constant_per_second": {"r²SCAN+rVV10": [10.5, 12.1, 13.1], "rev-vdW-DF2": [12.4, "at once", "at once"], "optB88-vdW": [8.7, 10.6, 11.8], "spread": [3.7, null, null]}}}, "other_reactions": [{"equation": "MoO₂(acac)₂ → C₁₀H₁₃MoO₆* + H*, by C–H scission", "doubts": ["Some of these results are doubtful; see the notes after them."], "r²SCAN+rVV10": {"reaction_energy_eV": -0.41}, "notes_on_the_results": {"doubts": ["Its product has a MoC₁₀H₁₃O₆ with no bond to the face or the layer. Whether that would stay wasn't calculated."]}}]}, "Si₃N₄": {"cell": "1.16 nm², with 121 atoms in the slab and its layer, 1×1 k-points and a cutoff of 540 eV", "doubts": ["Some of these results are doubtful; see the notes after them."], "not_searched": ["The clean face's reaction N–H* + MoO₂(acac)₂ → N–MoO(OH)(acac)₂* wasn't searched here."], "whole_molecule": {"held_by": "hydrogen bonding of its O to the face's H", "shortest_distances_Å": {"its O to the face's H": 2.07}, "height_of_its_Mo_above_the_undisturbed_layer's_highest_heavy_atom_Å": 0.1, "bader_charge_of_the_bound_molecule_e": -0.01, "binding_energy_eV": {"r²SCAN+rVV10": -1.05, "rev-vdW-DF2": -0.89, "optB88-vdW": -1.33, "HSE06-D3(BJ)": -1.14, "spread": "0.44 eV (42%)"}, "vibrations": "estimated", "desorption": {"log10_prefactor_per_second_at_250_C": 18.6, "log10_rate_constant_per_second": {"r²SCAN+rVV10": [7.3, 9.5, 10.9], "rev-vdW-DF2": [9.2, 11.0, 12.2], "optB88-vdW": [4.0, 6.8, 8.7], "HSE06-D3(BJ)": [6.3, 8.7, 10.2], "spread": [5.2, 4.2, 3.5]}}}, "fastest_reaction_by_r²SCAN+rVV10_at_250_C": {"equation": "N–H* + MoO₂(acac)₂ → N–MoO₂(acac)* + Hacac", "sort": "exchange of its acac with the face's N–H", "lengths_at_its_top_Å": {"N–H, parting": 1.32, "H–O, forming": 1.21, "Mo–N, forming": 2.06}, "reaction_energy_with_the_by_product_in_the_gas_eV": {"r²SCAN+rVV10": -0.01, "rev-vdW-DF2": 0.05, "optB88-vdW": -0.15, "HSE06-D3(BJ)": -0.26, "spread": "0.31 eV"}, "desorption_barrier_of_the_by_product_eV": {"r²SCAN+rVV10": 0.61, "rev-vdW-DF2": 0.52, "optB88-vdW": 0.74, "HSE06-D3(BJ)": 0.56, "spread": "0.22 eV (36%)"}, "vibrations": "calculated and estimated", "log10_prefactor_per_second_at_250_C": 10.7}, "notes_on_the_results": {"doubts": ["The bound precursor comes within 2.3 Å of its periodic image, so its energy includes that contact.", "D3's coefficients for Mo switch near these structures, by a step of about 0.13 eV for each such atom, so HSE06-D3(BJ)'s values are less sure."]}}}, "comparison": {"about": "These are calculated steps on ideal slabs, and no forecast of whether or where a film grows, even where the methods agree. A rule that we built on such steps called 22 of 50 published cases of selective deposition rightly (44%), where always saying “no selectivity” gets 25. What follows comes from the same states as the rates above. The precursor's uptake is how often an empty site gains it for at least a second. Where the bound molecule stays that long, every collision is assumed to count, less any that a calculated saddle before that state turns back. Otherwise it's the collisions times the chance of its likeliest reaction that leaves its central atom there. It has a range where a product can fall back or carry that atom off, or where the whole molecule, if it ignored its neighbours, would fill most sites but leaves within a second, as the further step that uses that state up takes a second or no time. Where r²SCAN+rVV10 has a by-product leave within that second, its calculated exit is the further step, and gives no range. By our own criterion the inhibitor stays where a lone molecule takes the layer's form within 100 s at 100 Pa, and then can't return to the gas within a second. A form that loses an H to a metal, or an acidic one to a bare metallic nitride's N or a metal's adsorbed O (whose hop to the metal is assumed), stays instead unless it's over 0.2 eV uphill in free energy, with that H adsorbed or gone as H₂ at 0.1 Pa, and always where we lack the H's energy. The layer is then taken to be complete, unless heat removes one of its molecules, or takes one over the top of a scission on a metal (other than a β hydrogen's), within a second, which may only thin it, and the precursor then has no rate. Nor has it where a form that wouldn't last crosses such a top, or loses one of two fragments other than H, sooner than it returns to the gas. Otherwise, where no form stays the surface is taken to be clean, though a few molecules may still break there, and where only another form does, whose layer wasn't calculated, the precursor has no rate. A layer is full by our own cut-off on what a further molecule gains, and a missing molecule's site is as it was before the inhibitor came. Further bonds, cross-links and reactions of a molecule's leftover ligands are left out, and only a few sorts of loss were searched. A form that has given off a by-product is assumed not to return, though on a hydroxylated oxide it might, by taking a neighbouring OH's proton.", "the_inhibitor's_fate": {"W(110)": {"note": "These leave out a possible way of decomposing, which wasn't searched.", "r²SCAN+rVV10": ["stays", "stays", "stays"], "rev-vdW-DF2": ["stays", "stays", "stays but may not fill its layer"], "optB88-vdW": ["stays", "stays", "stays"]}, "Si₃N₄": {"r²SCAN+rVV10": ["stays", "stays", "stays"], "rev-vdW-DF2": ["stays", "stays", "stays"], "optB88-vdW": ["stays", "stays", "stays"], "HSE06-D3(BJ)": ["stays", "stays", "stays"], "ωB97M-V": ["stays", "stays", "stays"]}}, "log10_of_the_precursor's_uptake_on_W(110)_over_that_on_Si₃N₄": {"without the inhibitor": {"r²SCAN+rVV10": [1.2, 2.2], "rev-vdW-DF2": [3.8, 4.2], "optB88-vdW": [0.1, 0.8, 1.7]}}, "at_250_C": {"the inhibitor": "By r²SCAN+rVV10, on W(110) the inhibitor stays, and on Si₃N₄ it stays. On W(110) the layer may decompose far sooner than calculated, by a scission that wasn't searched.", "without the inhibitor": "By r²SCAN+rVV10, on W(110) the precursor binds by 6.3 eV and stays, and is assumed to be taken up at every collision, which is an upper limit, as any barrier on its way in is left out. On W(110) its bound state already has a bond far longer than in the gas, and so is partly reacted. On Si₃N₄ the precursor is taken up by reacting (N–H* + MoO₂(acac)₂ → N–MoO₂(acac)* + Hacac), at about 10^2 s⁻¹. On Si₃N₄ that reaction may have an easier way than the one that is given, so the rate may be too low. Its calculated uptake is at least tenfold faster on W(110) by r²SCAN+rVV10 and rev-vdW-DF2, but within tenfold on the two by optB88-vdW. It's over 1 s⁻¹ on both by all 3 methods."}}}